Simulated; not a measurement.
{"formula": "Ba3Zn2Sn3", "space_group": "Cmcm", "property": "relaxed structure and formation energy", "method": {"name": "r²SCAN", "program": "dft", "known_error": "On alloys and other crystals with few anions or none in our tests, it missed measured formation enthalpies by 0.05 eV per atom and volumes by 1.5% on average. Its competing phases and elements may have used any of our builds. Put on one zero, their energies agreed within 0.13 meV per atom in nine of ten, but about one magnetic run in fifty ended in another state."}, "notes": ["A learned potential took the relaxation's first steps, and DFT finished it. No distortion of lower symmetry was looked for, except any that an order of spins or orbitals brings, so the crystal may be unstable against one.", "The values with spin–orbit coupling rest on a further run, with no atom moved. All the others leave it out.", "The hull is built from a list of measured and predicted phases of these elements, in the same method. Most of those were relaxed by a learned potential and then loosely by DFT, which in a few left the potential's cell as it was.", "The states at the Fermi level are averaged over about 0.1 eV.", "A label such as Ba1 counts that element's sites, in the structure's order.", "The formation energy is relative to bcc Ba, hcp Zn and grey Sn.", "Our list of phases has no other structure of this formula, so none was compared.", "r²SCAN puts grey tin, the reference for Sn, about 0.1 eV per atom too far below white tin, the metal (against the real difference in Mehl et al., arXiv:2010.07168). So a metal's formation energy can be about 0.1 eV too high for each Sn atom, as our fit to measured intermetallics also finds, with a wide scatter. That changes its energy above the hull only where elemental Sn is a competing phase."], "structure": {"cell": {"a": 4.737, "b": 12.815, "c": 17.752}, "sites": [["Ba", "4c", 0, 0.0481, 0.25], ["Ba", "8f", 0, 0.3512, 0.0958], ["Zn", "8f", 0, 0.3648, 0.6214], ["Sn", "4c", 0, 0.7608, 0.25], ["Sn", "8f", 0, 0.0811, 0.0558]], "relaxed_in": "r²SCAN", "before_relaxation": {"source": "a calculated one from the Alexandria database", "space_group": "Cmcm", "cell": {"a": 4.8, "b": 12.826, "c": 17.785}, "sites": [["Ba", "4c", 0, 0.0545, 0.25], ["Ba", "8f", 0, 0.3539, 0.0964], ["Zn", "8f", 0, 0.3601, 0.6206], ["Sn", "4c", 0, 0.7682, 0.25], ["Sn", "8f", 0, 0.0833, 0.0549]]}}, "values": {"formation_energy_eV_per_atom": -0.61, "energy_above_hull_meV_per_atom": 78, "cohesive_energy_eV_per_atom": 2.96, "band_gap_eV": 0.0, "states_at_fermi_level_per_eV_per_atom": 0.51, "unenhanced_sommerfeld_coefficient_mJ_per_K2_per_mol_of_atoms": 1.19, "density_g_per_cm3": 5.54, "volume_Å3_per_atom": 33.68, "magnetic_order": "none", "formation_energy_with_spin_orbit_eV_per_atom": -0.612, "band_gap_with_spin_orbit_eV": 0.0, "states_at_fermi_level_with_spin_orbit_per_eV_per_atom": 0.51, "dimensions_of_bonding": 3, "is_polar": false, "nearest_neighbours_Å": {"Zn–Sn": 2.73, "Ba–Sn": 3.47}, "neighbours": {"Ba1": "5 Sn (2 at 3.47, 2 at 3.61 and 1 at 3.68 Å), 4 Zn at 3.47 Å and 4 Ba at 4.41 Å", "Ba2": "7 Sn at 3.53 to 3.85 Å, 4 Zn (3 at 3.67 and 1 at 3.86 Å) and 2 Ba at 4.41 Å", "Zn": "3 Sn (2 at 2.73 and 1 at 2.79 Å) and 6 Ba (2 at 3.47, 3 at 3.67 and 1 at 3.86 Å)", "Sn1": "2 Zn at 2.79 Å (110° apart) and 7 Ba (2 at 3.61, 1 at 3.68 and 4 at 3.80 Å)", "Sn2": "2 Zn at 2.73 Å, 1 Sn at 2.87 Å and 6 Ba at 3.47 to 3.85 Å"}, "lowest_mixture_of_other_formulas": [{"formula": "BaZnSn", "space_group": "P6_3/mmc", "share_of_atoms": 0.75, "formation_energy_eV_per_atom": -0.636, "structure_is_from": "the Materials Project"}, {"formula": "BaSn", "space_group": "Cmcm", "share_of_atoms": 0.25, "formation_energy_eV_per_atom": -0.846, "structure_is_from": "the Materials Project"}], "energy_above_that_mixture_meV_per_atom": 78}, "notes_on_the_results": {"notes": ["No moments survive from a start with parallel spins."]}, "run_times": {"relaxation_and_ground_state": ["The learned potential PET-MAD, first guess at the structure, which DFT may not use (16 atoms): 9 s on 4 vCPUs (AMD EPYC).", "r²SCAN single point, 2 runs (16 atoms): 30 s (80 k-points, light settings) and 56 s (24 k-points, spin-polarised) on 4 vCPUs (Intel Xeon).", "r²SCAN single point, 2 runs (16 atoms): 28 s (192 k-points) and 28 s (80 k-points, spin-polarised, light settings) on 16 vCPUs (Intel Xeon).", "r²SCAN relaxation (16 atoms, 96 k-points, 6 steps): 32 s on 16 vCPUs (Intel Xeon).", "r²SCAN single point with band energies (16 atoms, 96 k-points, bands at 118 k-points): 50 s on 16 vCPUs (Intel Xeon).", "r²SCAN single point with density of states (16 atoms, 54 k-points, 432-point k-mesh for the density of states): 21 s on 16 vCPUs (Intel Xeon).", "r²SCAN+SOC single point with density of states (16 atoms, 54 k-points, 432-point k-mesh for the density of states): 92 s on 16 vCPUs (Intel Xeon).", "Together these used 73 vCPU-minutes."]}}